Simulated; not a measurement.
{"formula": "MgRh2", "space_group": "P6_3/mmc", "property": "orbital make-up of the electronic states", "method": {"name": "r²SCAN, with Löwdin's projections of the states", "program": "our DFT code", "known_error": "In our tests on 61 crystals, our DFT code and VASP agreed within 0.05 eV on a centre and 1 point on a share nine times in ten, but another choice of orbitals often changes a share by 10 to 60% of itself, and typically moves a centre by 0.1 eV, or by 0.3 for an early metal's d and 0.7 for a metal's p."}, "notes": ["Our DFT code projects the states on free atoms' orbitals, made orthogonal by Löwdin's method, and our own script averages over energy, so counts and shares are approximate.", "A shell's centre is the mean energy of the middle 80% of its filled states, over all its element's atoms, and its marks are the means around their 10% and 90% points. Its count includes its share of the bonds, so a formally empty shell has one too.", "Energies are from the Fermi level, and states are counted down to −12 eV. A shell may have gaps between its marks, so its centre is a mean and needn't be a level. Weight in a distant band can pull a mark far out, and the centre too.", "Densities of states are of both spins, and are converged to about 5%, except beside narrow peaks and in dips. Those at the Fermi level are averaged over about 0.1 eV, so beside a steep edge they take in its tail.", "The rest of the states lies in shells that aren't named, such as most elements' outer s, or in no orbital, as between the atoms. Most metals' empty p shells aren't projected on, so their neighbours' counts and shares take in part of that weight."], "structure": {"cell": {"a": 5.099, "c": 8.363}, "sites": [["Mg", "4f", "1/3", "2/3", 0.0692], ["Rh", "2a", 0, 0, 0], ["Rh", "6h", 0.8286, 0.6572, 0.25]], "relaxed_in": "r²SCAN", "starting_structure": "a calculated one from the Alexandria database"}, "values": {"filled_shells": {"Rh 4d": {"electrons_per_atom": 8.4, "centre_eV": -2.7, "lower_mark_eV": -4.8, "upper_mark_eV": -0.6}}, "states_at_the_fermi_level_per_eV_per_atom": 0.65, "mean_states_per_eV_per_atom_in_ranges_from_the_fermi_level": {"−1.5 to 0 eV": 1.14, "−0.3 to 0 eV": 0.94, "0 to 0.3 eV": 0.46, "0 to 1.5 eV": 0.56}, "shares_at_the_fermi_level_percent": {"Rh 4d": 84, "the rest": 16}, "states_at_the_fermi_level_per_eV_per_atom_of_its_element": {"Rh 4d": 0.82}}, "ground_state": {"method": "r²SCAN", "program": "our DFT code", "energy_above_hull_meV_per_atom": 19, "magnetic_order": "none"}, "notes_on_the_results": {"notes": ["Within 1.5 eV of the Fermi level the density of states, per eV and atom and averaged over about 0.1 eV, is highest (1.50) at −0.90 eV. Within 1.5 eV of the Fermi level it is lowest (0.31) at +0.35 eV."]}, "run_times": {"this_property": ["Our DFT code, r²SCAN single point with density of states (12 atoms, 320 k-points, 1,800-point k-mesh for the density of states): 15 s on 16 vCPUs (AMD EPYC)."]}}